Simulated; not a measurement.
{"series": "The ions of MoCpₙ(OMe), in the gas", "what_changes": "the number of Cp ligands, n", "about": "These values are gathered from the members' own records, and the series may have further members that aren't given here. A pair of members is compared in the methods that have both. The methods disagree on it if two put it in opposite orders, each by more than any stated margin, and it's otherwise too close to tell if one is within that margin. Signs are counted likewise. A percentage is null where the mean size is within the margin. Agreement between methods doesn't show that they're right.", "quantities": [{"quantity": "the vertical ionisation energy, in eV", "methods_and_checks": ["Single points in PySCF, in a triple-zeta basis with diffuse functions (quadruple zeta for CCSD(T)), on ωB97X-D3(BJ) structures, with a shared spin–orbit shift and, unless the value is vertical, zero-point energy. A member may never have been made. The check that follows covers only the members that are marked as within it. On 24 measured vertical ionisation energies of transition metals' compounds (d⁰ and d¹⁰ halides and oxides, metallocenes and two carbonyls), ωB97M-V is off by a mean of 0.22 eV (2.3%), which passes the limit of 5% that was set beforehand, as do its trends."], "members": [{"member": "Mo(OMe)", "note": "In r²SCAN-D4, Mo(OMe)⁺ at the neutral's structure slid away from the electronic state that it started in.", "ωB97M-V": 7.23, "PBE0-D3(BJ)": 7.37, "r²SCAN-D4": 7.36, "B2GP-PLYP-D3(BJ)": 7.26, "CCSD(T)": 7.38}, {"member": "MoCp(OMe)", "ωB97M-V": 6.19, "PBE0-D3(BJ)": 6.05, "r²SCAN-D4": 6.03, "B2GP-PLYP-D3(BJ)": 6.14, "CCSD(T)": 6.17}, {"member": "MoCp2(OMe)", "ωB97M-V": 6.14, "PBE0-D3(BJ)": 6.0, "r²SCAN-D4": 5.99, "B2GP-PLYP-D3(BJ)": 6.08}], "agreement": {"margin": 0.05, "all methods": {"on_each_member's_sign": {"agree": 3, "disagree": 0}, "on_each_pair's_order": {"agree": 2, "disagree": 0, "too_close_to_tell": 1}}, "PBE0-D3(BJ) against ωB97M-V": {"on_each_member's_sign": {"agree": 3, "disagree": 0}, "on_each_pair's_order": {"agree": 2, "disagree": 0, "too_close_to_tell": 1}, "mean_difference": -0.0467, "mean_absolute_difference_as_percent_of_the_mean_size": 2.1, "mean_absolute_difference_in_changes_between_members_as_percent_of_their_mean_size": 25.7}, "r²SCAN-D4 against ωB97M-V": {"on_each_member's_sign": {"agree": 3, "disagree": 0}, "on_each_pair's_order": {"agree": 2, "disagree": 0, "too_close_to_tell": 1}, "mean_difference": -0.06, "mean_absolute_difference_as_percent_of_the_mean_size": 2.2, "mean_absolute_difference_in_changes_between_members_as_percent_of_their_mean_size": 26.6}, "B2GP-PLYP-D3(BJ) against ωB97M-V": {"on_each_member's_sign": {"agree": 3, "disagree": 0}, "on_each_pair's_order": {"agree": 2, "disagree": 0, "too_close_to_tell": 1}, "mean_difference": -0.0267, "mean_absolute_difference_as_percent_of_the_mean_size": 0.7, "mean_absolute_difference_in_changes_between_members_as_percent_of_their_mean_size": 8.3}, "CCSD(T) against ωB97M-V": {"on_each_member's_sign": {"agree": 2, "disagree": 0}, "on_each_pair's_order": {"agree": 1, "disagree": 0}, "mean_difference": 0.065, "mean_absolute_difference_as_percent_of_the_mean_size": 1.3, "mean_absolute_difference_in_changes_between_members_as_percent_of_their_mean_size": 16.3}}}, {"quantity": "the adiabatic ionisation energy, in eV", "methods_and_checks": ["Single points in PySCF, in a triple-zeta basis with diffuse functions (quadruple zeta for CCSD(T)), on ωB97X-D3(BJ) structures, with a shared spin–orbit shift and, unless the value is vertical, zero-point energy. A member may never have been made. Each ion has the lowest form that any start reached. Other isomers weren't searched for, and may lie lower. The check that follows covers only the members that are marked as within it. On 23 measured adiabatic ionisation energies of transition metals' compounds (small oxides, carbonyls, Cp compounds and three monofluorides), ωB97M-V is off by a mean of 0.22 eV (2.9%), which passes the limit of 5% that was set beforehand, as do its trends."], "members": [{"member": "Mo(OMe)", "ωB97M-V": 7.11, "PBE0-D3(BJ)": 7.17, "r²SCAN-D4": 7.18, "B2GP-PLYP-D3(BJ)": 7.03, "CCSD(T)": 7.1}, {"member": "MoCp(OMe)", "ωB97M-V": 6.01, "PBE0-D3(BJ)": 5.88, "r²SCAN-D4": 5.85, "B2GP-PLYP-D3(BJ)": 5.94, "CCSD(T)": 5.97}, {"member": "MoCp2(OMe)", "ωB97M-V": 5.51, "PBE0-D3(BJ)": 5.5, "r²SCAN-D4": 5.49, "B2GP-PLYP-D3(BJ)": 5.3}], "agreement": {"margin": 0.05, "all methods": {"on_each_member's_sign": {"agree": 3, "disagree": 0}, "on_each_pair's_order": {"agree": 3, "disagree": 0}}, "PBE0-D3(BJ) against ωB97M-V": {"on_each_member's_sign": {"agree": 3, "disagree": 0}, "on_each_pair's_order": {"agree": 3, "disagree": 0}, "mean_difference": -0.0267, "mean_absolute_difference_as_percent_of_the_mean_size": 1.1, "mean_absolute_difference_in_changes_between_members_as_percent_of_their_mean_size": 11.9}, "r²SCAN-D4 against ωB97M-V": {"on_each_member's_sign": {"agree": 3, "disagree": 0}, "on_each_pair's_order": {"agree": 3, "disagree": 0}, "mean_difference": -0.0367, "mean_absolute_difference_as_percent_of_the_mean_size": 1.3, "mean_absolute_difference_in_changes_between_members_as_percent_of_their_mean_size": 14.4}, "B2GP-PLYP-D3(BJ) against ωB97M-V": {"on_each_member's_sign": {"agree": 3, "disagree": 0}, "on_each_pair's_order": {"agree": 3, "disagree": 0}, "mean_difference": -0.12, "mean_absolute_difference_as_percent_of_the_mean_size": 1.9, "mean_absolute_difference_in_changes_between_members_as_percent_of_their_mean_size": 8.8}, "CCSD(T) against ωB97M-V": {"on_each_member's_sign": {"agree": 2, "disagree": 0}, "on_each_pair's_order": {"agree": 1, "disagree": 0}, "mean_difference": -0.025, "mean_absolute_difference_as_percent_of_the_mean_size": 0.4, "mean_absolute_difference_in_changes_between_members_as_percent_of_their_mean_size": 2.7}}}, {"quantity": "the adiabatic electron affinity, in eV", "methods_and_checks": ["Single points in PySCF, in a triple-zeta basis with diffuse functions (quadruple zeta for CCSD(T)), on ωB97X-D3(BJ) structures, with a shared spin–orbit shift and, unless the value is vertical, zero-point energy. A member may never have been made. Each ion has the lowest form that any start reached. Other isomers weren't searched for, and may lie lower. The check that follows covers only the members that are marked as within it. On 36 measured adiabatic electron affinities of transition metals' compounds (mostly oxides and carbonyls, with only two halides), ωB97M-V is off by a mean of 0.20 eV (9.8%), which passes the limit of 12% that was set beforehand, as do its trends."], "members": [{"member": "Mo(OMe)", "ωB97M-V": 0.74, "PBE0-D3(BJ)": 0.5, "r²SCAN-D4": 0.48, "B2GP-PLYP-D3(BJ)": 0.62, "CCSD(T)": 0.8}, {"member": "MoCp(OMe)", "note": "In the reference determinant of B2GP-PLYP-D3(BJ), MoCp(OMe)⁻ is a mixture of spins (⟨S²⟩ is 1.50, against 0.75 for a pure doublet), which makes B2GP-PLYP-D3(BJ) less sure. In B2GP-PLYP-D3(BJ), MoCp(OMe)⁻ slid away from the electronic state that it started in.", "ωB97M-V": 0.41, "PBE0-D3(BJ)": 0.3, "r²SCAN-D4": 0.36, "B2GP-PLYP-D3(BJ)": 0.08, "CCSD(T)": 0.57}, {"member": "MoCp2(OMe)", "ωB97M-V": 0.78, "PBE0-D3(BJ)": 0.77, "r²SCAN-D4": 0.78, "B2GP-PLYP-D3(BJ)": 0.95}], "agreement": {"margin": 0.05, "all methods": {"on_each_member's_sign": {"agree": 3, "disagree": 0}, "on_each_pair's_order": {"agree": 2, "disagree": 0, "too_close_to_tell": 1}}, "PBE0-D3(BJ) against ωB97M-V": {"on_each_member's_sign": {"agree": 3, "disagree": 0}, "on_each_pair's_order": {"agree": 2, "disagree": 0, "too_close_to_tell": 1}, "mean_difference": -0.12, "mean_absolute_difference_as_percent_of_the_mean_size": 18.7, "mean_absolute_difference_in_changes_between_members_as_percent_of_their_mean_size": 62.2}, "r²SCAN-D4 against ωB97M-V": {"on_each_member's_sign": {"agree": 3, "disagree": 0}, "on_each_pair's_order": {"agree": 2, "disagree": 0, "too_close_to_tell": 1}, "mean_difference": -0.103, "mean_absolute_difference_as_percent_of_the_mean_size": 16.1, "mean_absolute_difference_in_changes_between_members_as_percent_of_their_mean_size": 70.3}, "B2GP-PLYP-D3(BJ) against ωB97M-V": {"on_each_member's_sign": {"agree": 3, "disagree": 0}, "on_each_pair's_order": {"agree": 2, "disagree": 0, "too_close_to_tell": 1}, "mean_difference": -0.0933, "mean_absolute_difference_as_percent_of_the_mean_size": 32.1, "mean_absolute_difference_in_changes_between_members_as_percent_of_their_mean_size": 135.1}, "CCSD(T) against ωB97M-V": {"on_each_member's_sign": {"agree": 2, "disagree": 0}, "on_each_pair's_order": {"agree": 1, "disagree": 0}, "mean_difference": 0.11, "mean_absolute_difference_as_percent_of_the_mean_size": 19.1, "mean_absolute_difference_in_changes_between_members_as_percent_of_their_mean_size": 30.3}}}, {"quantity": "the peak of the total cross section for ionisation by electrons, in Å²", "methods_and_checks": ["The binary-encounter-Bethe (BEB) model, on PySCF's Hartree–Fock orbitals with its threshold moved to DFT's ionisation energy, or on G₀W₀'s levels from ωB97X-D3(BJ). Both have core potentials beyond Ne. On 1 measured peak cross section of a transition metal's compound, BEB on Hartree–Fock's levels is off by 0.30 Å² (2.0%), but that is too few to judge."], "members": [{"member": "Mo(OMe)", "BEB on Hartree–Fock's levels": 10.1, "BEB on G₀W₀'s levels": 12.0}, {"member": "MoCp(OMe)", "BEB on Hartree–Fock's levels": 20.8, "BEB on G₀W₀'s levels": 24.6}, {"member": "MoCp2(OMe)", "BEB on Hartree–Fock's levels": 31.2, "BEB on G₀W₀'s levels": 37.0}], "agreement": {"BEB on G₀W₀'s levels against BEB on Hartree–Fock's levels": {"on_each_member's_sign": {"agree": 3, "disagree": 0}, "on_each_pair's_order": {"agree": 3, "disagree": 0}, "mean_difference": 3.83, "mean_absolute_difference_as_percent_of_the_mean_size": 18.5, "mean_absolute_difference_in_changes_between_members_as_percent_of_their_mean_size": 18.5}}}, {"quantity": "the mean static electronic polarisability, in Å³", "methods_and_checks": ["ωB97M-V without its VV10 term, in PySCF, with all electrons in x2c-TZVPPall and diffuse functions. The polarisability is the electronic part alone, from the dipole in small static fields. The check that follows covers only the members that are marked as within it. On 16 measured polarisabilities (of hydrides, halides, three metallocenes and OsO4), ωB97M-V is off by a mean of 0.31 Å³ (3.6%), which passes the limit of 6% that was set beforehand, as do its trends."], "members": [{"member": "Mo(OMe)", "ωB97M-V": 12.4}, {"member": "MoCp(OMe)", "ωB97M-V": 16.6}, {"member": "MoCp2(OMe)", "ωB97M-V": 23.2}]}]}